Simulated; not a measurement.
{"formula": "Li2Ba4Cd3P6", "space_group": "Cmcm", "property": "Bader charges", "method": {"name": "r²SCAN+rVV10, with Bader's analysis of the density", "program": "our DFT code", "known_error": "In our tests on over 100 crystals, our DFT code's and VASP's mean charges of an element differed by 0.01 e in the median, and by about 0.3 e at most, in perchlorates, where our DFT code's match a calculation with all the electrons."}, "notes": ["Sites are numbered by element in the order of the structure's list, and are given only where an element's atoms differ by 0.05 e or more.", "A Bader charge is not an oxidation state: in a salt it's usually smaller, and in an alloy it also counts how the atoms share the space.", "Our own script averages the atoms' charges, and gives any maximum of the density on a bond between two like atoms of a non-metal or metalloid to those atoms."], "caution": "The crystal's structure or ground state is in some doubt; see the notes after the results.", "values": {"mean_charges_e": {"Li": 0.87, "Ba": 1.31, "Cd": 0.43, "P": -1.38}, "charges_of_unlike_sites_e": {"Ba1": 1.35, "Ba2": 1.28, "P1": -1.68, "P2": -1.63, "P3": -1.16, "P4": -1.33}, "mean_basin_volumes_Å3": {"Li": 3.8, "Ba": 26.6, "Cd": 22.4, "P": 31.9}}, "structure": {"cell": {"a": 4.475, "b": 19.804, "c": 16.812}, "sites": [["Li", "4c", 0, 0.0639, 0.25], ["Li", "4c", 0, 0.3514, 0.25], ["Ba", "8f", 0, 0.3282, 0.5683], ["Ba", "8f", 0, 0.4845, 0.1221], ["Cd", "4c", 0, 0.2047, 0.25], ["Cd", "8f", 0, 0.15, 0.6256], ["P", "4c", 0, 0.6214, 0.25], ["P", "4c", 0, 0.9309, 0.25], ["P", "8f", 0, 0.0563, 0.0107], ["P", "8f", 0, 0.2814, 0.1188]], "relaxed_in": "r²SCAN+rVV10", "starting_structure": "a calculated one from the Materials Project"}, "ground_state": {"method": "r²SCAN+rVV10", "program": "our DFT code", "energy_above_hull_meV_per_atom": 0, "magnetic_order": "none"}, "notes_on_the_results": {"notes": ["The remaining notes are on the crystal's structure and ground state.", "At its size, the gap in r²SCAN+rVV10 is typically 20 to 40% too narrow, by our tests, and can be under half the real one."]}, "run_times": {"this_property": ["Our DFT code, r²SCAN+rVV10 single point with Bader charges (30 atoms, 80 k-points): 31 s on 16 vCPUs (AMD EPYC)."]}}